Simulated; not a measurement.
{"formula": "FrBa2Zn2F9", "space_group": "R3m", "property": "relaxed structure and formation energy", "method": {"name": "r²SCAN", "program": "dft", "known_error": "On oxides and halides in our tests, it missed measured formation enthalpies by 0.07 eV per atom and volumes by 1% on average."}, "notes": ["A learned potential took the relaxation's first steps, and DFT finished it. No distortion of lower symmetry was looked for, except any that an order of spins or orbitals brings, so the crystal may be unstable against one.", "The values with spin–orbit coupling rest on a further run, with no atom moved. All the others leave it out.", "The hull is built from a list of measured and predicted phases of these elements, in the same method. Most of those were relaxed by a learned potential and then loosely by DFT, which in a few left the potential's cell as it was.", "A label such as Ba1 counts that element's sites, in the structure's order.", "The formation energy is relative to bcc Fr (a calculated form, as the solid has never been made), bcc Ba, hcp Zn and F₂ molecules.", "Our list of phases has no other structure of this formula, so none was compared.", "Nearly all the compounds of Fr from which the hull is built are copies of like elements' compounds, so a missing competing phase is likelier than usual.", "Francium has no stable isotope, so this crystal is radioactive.", "The gap of a halide in r²SCAN is typically 25 to 35% too narrow, by our tests.", "With spin–orbit coupling a gap in r²SCAN is usually too narrow, so it needn't be nearer the real one than the gap without."], "structure": {"cell": {"a": 5.94, "c": 21.237}, "sites": [["Fr", "3a", 0, 0, 0], ["Ba", "3a", 0, 0, 0.2158], ["Ba", "3a", 0, 0, 0.4242], ["Zn", "3a", 0, 0, 0.6098], ["Zn", "3a", 0, 0, 0.8251], ["F", "9b", 0.1578, 0.8422, 0.5444], ["F", "9b", 0.1621, 0.8379, 0.3186], ["F", "9b", 0.168, 0.832, 0.7814]], "relaxed_in": "r²SCAN", "before_relaxation": {"source": "a guess, made by putting other elements into another crystal's structure, with its cell estimated from like compounds, by learned potentials and a fit to DFT's volumes", "space_group": "R3m", "cell": {"a": 5.93, "c": 21.238}, "sites": [["Fr", "3a", 0, 0, 0], ["Ba", "3a", 0, 0, 0.2168], ["Ba", "3a", 0, 0, 0.425], ["Zn", "3a", 0, 0, 0.612], ["Zn", "3a", 0, 0, 0.8249], ["F", "9b", 0.1589, 0.8411, 0.5457], ["F", "9b", 0.1611, 0.8389, 0.3204], ["F", "9b", 0.1686, 0.8314, 0.7806]]}}, "values": {"formation_energy_eV_per_atom": -3.312, "energy_above_hull_meV_per_atom": 30, "band_gap_eV": 5.68, "gap_is_direct": true, "least_direct_gap_eV": 5.68, "density_g_per_cm3": 6.14, "volume_Å3_per_atom": 15.45, "magnetic_order": "none", "formation_energy_with_spin_orbit_eV_per_atom": -3.312, "band_gap_with_spin_orbit_eV": 5.45, "least_direct_gap_with_spin_orbit_eV": 5.45, "dimensions_of_bonding": 3, "is_polar": true, "nearest_neighbours_Å": {"Zn–F": 1.96, "Ba–F": 2.74, "Fr–F": 2.97}, "neighbours": {"Fr": "12 F (3 at 2.97, 6 at 2.99 and 3 at 3.16 Å) [FrF₁₂ anticuboctahedron]", "Ba1": "12 F (3 at 2.74, 3 at 2.75 and 6 at 2.97 Å) [BaF₁₂ cuboctahedron]", "Ba2": "12 F (3 at 2.79, 6 at 3.01 and 3 at 3.02 Å) [BaF₁₂ anticuboctahedron]", "Zn1 and Zn2": "6 F at 1.96 to 2.14 Å [ZnF₆ octahedron, angles 82 to 101°]", "F1": "2 Zn at 2.12 and 2.14 Å (171° apart), 3 Ba (2 at 2.97 and 1 at 3.02 Å) and 1 Fr at 3.16 Å", "F2": "1 Zn at 1.98 Å, 2 Ba at 2.75 and 2.79 Å and 2 Fr at 2.99 Å", "F3": "1 Zn at 1.96 Å, 3 Ba (1 at 2.74 and 2 at 3.01 Å) and 1 Fr at 2.97 Å"}, "shortest_distances_of_other_pairs_Å": {"Fr–Zn": 3.64, "Ba–Zn": 3.64, "Fr–Ba": 3.94}, "lowest_mixture_of_other_formulas": [{"formula": "Ba6Zn7F26", "space_group": "C2/m", "share_of_atoms": 0.497, "formation_energy_eV_per_atom": -3.351, "structure_is_from": "the Materials Project"}, {"formula": "Fr4Zn3F10", "space_group": "Cmce", "share_of_atoms": 0.304, "formation_energy_eV_per_atom": -2.773, "structure_is_by_analogy": true}, {"formula": "BaF2", "space_group": "Fm-3m", "share_of_atoms": 0.199, "formation_energy_eV_per_atom": -4.183, "structure_is_from": "the Materials Project"}], "energy_above_that_mixture_meV_per_atom": 30}, "notes_on_the_results": {"notes": ["Through its 12 F, Ba1 shares faces with 4 Ba and 6 Zn, and corners with 6 Ba. Through its 12 F, Ba2 shares faces with 4 Ba and 4 Zn, and corners with 6 Ba and 3 Zn. Through its 6 F, Zn1 shares faces with 4 Ba, and corners with 3 Ba and 3 Zn (Zn–F–Zn 171°). Through its 6 F, Zn2 shares faces with 6 Ba, and corners with 3 Zn (Zn–F–Zn 171°). That count leaves out Fr.", "The relaxed crystal is itself among the listed phases, one built by analogy with a form of CsBa₂Zn₂F₉.", "No moments survive from a start with parallel spins.", "The band gap is direct, at Γ."]}, "run_times": {"relaxation_and_ground_state": ["The learned potential PET-MAD, first guess at the structure, which DFT may not use (14 atoms): 12 s on 4 vCPUs (Intel Xeon).", "r²SCAN single point, 3 runs (14 atoms): from 7 s (36 k-points) to 23 s (50 k-points, spin-polarised) on 4 vCPUs (AMD EPYC), summing to 47 s.", "r²SCAN relaxation (14 atoms, 50 k-points, 8 steps): 90 s on 4 vCPUs (Intel Xeon).", "r²SCAN single point with band energies, 2 runs (14 atoms, 50 k-points): 9 s (bands at 3 k-points) and 36 s (bands at 48 k-points) on 4 vCPUs.", "r²SCAN+SOC single point with band energies, 2 runs (14 atoms, 36 k-points): 36 s (bands at 8 k-points) and 97 s (with a search for the band edges over many further k-points) on 16 vCPUs (Intel Xeon).", "Together these used 48 vCPU-minutes."]}}